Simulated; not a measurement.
{"formula": "RaFeO3", "space_group": "R3m", "property": "magnetic ground state among collinear orders", "method": {"name": "r²SCAN+U (U = 2.5 eV on Fe)", "program": "dft", "known_error": "On oxides and halides with a U in our tests, it told rightly whether a magnet has a net moment or is an antiferromagnet in 158 of 184, missed measured ordered moments by 0.3 μB on average, and gave an order to 10 of 11 that really have none. Its competing phases and elements may have used any of our builds. Put on one zero, their energies agreed within 0.13 meV per atom in nine of ten, but about one magnetic run in fifty ended in another state."}, "notes": ["The moments are spins alone, and a site's is that within a sphere whose radius is about 0.4 of its atom's shortest bond.", "A label such as Fe1 counts that element's sites, in the structure's order.", "The values with spin–orbit coupling rest on a further run, with no atom moved and the spins started along c. All the others leave it out.", "Nearly all the compounds of Ra from which the hull is built are copies of like elements' compounds, so a missing competing phase is likelier than usual.", "In our tests on oxides, the gap in r²SCAN with a U missed measured ones by 0.5 eV on average, and was about as often too wide as too narrow."], "caution": "Some of these results are doubtful; see the notes after them.", "values": {"magnetic_order": "antiferromagnetic", "kind_of_order_is_decided_in_this_method": true, "net_moment_μB_per_formula_unit": 0.0, "site_moments_μB": {"Fe1": [3.78, -3.78], "Fe2": [3.81, -3.81], "Fe3": [2.59, -2.59], "Fe4": [2.74, -2.74], "O3": [0.04, -0.04], "O4": [0.08, -0.08]}, "with_spin_orbit": {"sizes_of_spin_moments_μB": {"Fe": {"from": 2.59, "to": 3.8}}}, "without_it_on_the_same_k_points": {"sizes_of_spin_moments_μB": {"Fe": {"from": 2.59, "to": 3.81}}}, "list_of_orders": [{"order": "the ground state's order (spins opposed in all of the Fe3–Fe4 pairs at 2.61 Å, all of the Fe2–Fe3 pairs at 2.65 Å, all of the Fe1–Fe2 pairs at 3.86 Å and none of the Fe1–Fe4 pairs at 4.07 Å)", "energy_meV_per_magnetic_atom": -124}, {"order": "spins opposed in none of the Fe3–Fe4 pairs at 2.61 Å, all of the Fe2–Fe3 pairs at 2.65 Å, all of the Fe1–Fe2 pairs at 3.86 Å and none of the Fe1–Fe4 pairs at 4.07 Å", "energy_meV_per_magnetic_atom": -120}, {"order": "spins opposed in all of the Fe3–Fe4 pairs at 2.61 Å, none of the Fe2–Fe3 pairs at 2.65 Å, all of the Fe1–Fe2 pairs at 3.86 Å and none of the Fe1–Fe4 pairs at 4.07 Å", "energy_meV_per_magnetic_atom": -117}, {"order": "spins opposed in all of the Fe3–Fe4 pairs at 2.61 Å, all of the Fe2–Fe3 pairs at 2.65 Å, all of the Fe1–Fe2 pairs at 3.86 Å and all of the Fe1–Fe4 pairs at 4.07 Å", "energy_meV_per_magnetic_atom": -99}, {"order": "parallel spins", "energy_meV_per_magnetic_atom": 0}]}, "structure": {"cell": {"a": 5.825, "c": 28.296}, "sites": [["Ra", "3a", 0, 0, 0], ["Ra", "3a", 0, 0, 0.1613], ["Ra", "3a", 0, 0, 0.4157], ["Ra", "3a", 0, 0, 0.5744], ["Fe", "3a", 0, 0, 0.2923], ["Fe", "3a", 0, 0, 0.693], ["Fe", "3a", 0, 0, 0.7866], ["Fe", "3a", 0, 0, 0.8787], ["O", "9b", 0.1642, 0.8358, 0.3274], ["O", "9b", 0.1917, 0.8083, 0.4978], ["O", "9b", 0.1456, 0.8544, 0.749], ["O", "9b", 0.156, 0.844, 0.9118]], "relaxed_in": "r²SCAN+U (U = 2.5 eV on Fe)", "starting_structure": "a guess, made by putting other elements into another crystal's structure, with its cell estimated from like compounds, by learned potentials and a fit to DFT's volumes"}, "ground_state": {"method": "r²SCAN+U", "program": "dft", "energy_above_hull_meV_per_atom": 0}, "notes_on_the_results": {"notes": ["By their coarse meshes of k-points, the list's energies can be several meV off.", "The crystal's relaxation moved far from the starting structure.", "Spins are opposed in all of the Fe3–Fe4 pairs at 2.61 Å and in all of the Fe2–Fe3 pairs at 2.65 Å. The pairs that O bridges at over 140° are Fe–O–Fe at 3.87 Å (177°), all opposed; and Fe–O–Fe at 4.06 Å (174°), all parallel.", "This is the lowest state found from 29 collinear starts. The list's distances and energies, per Fe, are from rougher runs with fewer k-points, on one structure close to the final one. With the two compared states relaxed and with the full k-points, this state lies 83 meV per Fe below parallel spins. The list leaves out further states, from −85 up.", "Parallel spins gain 6.8 meV per Fe when they are relaxed from bonds that are long and short in turn from ion to ion, which the starting structure's symmetry forbids. That shifts atoms by up to 0.11 Å, and the gain includes any tilts or other moves that come with it. The comparison of the orders is with that state, and so holds a change of structure, and perhaps of the orbitals' filling, that the list's differences don't."]}}